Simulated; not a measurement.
{"series": "desorption of a radical, as the crystal changes (reaction: CH₃* → CH₃(g); face: (001)-2×4 with mixed dimers; cover of the other sites: none; other atom's group: nothing)", "what_changes": "the crystal", "about": "These values are gathered from the members' own records, and the series may have further members that aren't given here. A pair of members is compared in the methods that have both. The methods disagree on it if two put it in opposite orders, each by more than any stated margin, and it's otherwise too close to tell if one is within that margin. Signs are counted likewise. A percentage is null where the mean size is within the margin. Agreement between methods doesn't show that they're right.", "quantities": [{"quantity": "the desorption energy, in eV", "methods_and_checks": ["Plane-wave PAW DFT on slabs in the DFT code, with no zero-point terms. A learned potential proposed the structures, r²SCAN+rVV10 converged them, and any other method is a single point on those. Too few measurements were found to check this sort of step. Against the measured barrier to methyl's desorption from GaAs(001), whose face and coverage needn't be ours, r²SCAN+rVV10 was 0.37 eV too low (19% of its size). On the same structures the error was 0.26 eV (13%) in HSE06-D3(BJ), 0.36 eV (18%) in rev-vdW-DF2, 0.74 eV (38%) in RPBE. RPBE has no dispersion term, so can put a state that dispersion binds, as it does a large adsorbed molecule, far too high. The methods' agreement is therefore also counted without it."], "members": [{"member": "GaP, at a surface Ga atom", "r²SCAN+rVV10": 1.36, "HSE06-D3(BJ)": 1.39, "rev-vdW-DF2": 1.44, "RPBE": 1.15}, {"member": "InP, at a surface In atom", "r²SCAN+rVV10": 1.11, "HSE06-D3(BJ)": 1.13, "rev-vdW-DF2": 1.3, "RPBE": 1.14}], "agreement": {"margin": 0.03, "all methods but RPBE": {"on_each_member's_sign": {"agree": 2, "disagree": 0}, "on_each_pair's_order": {"agree": 1, "disagree": 0}}, "all methods": {"on_each_member's_sign": {"agree": 2, "disagree": 0}, "on_each_pair's_order": {"agree": 0, "disagree": 0, "too_close_to_tell": 1}}, "HSE06-D3(BJ) against r²SCAN+rVV10": {"on_each_member's_sign": {"agree": 2, "disagree": 0}, "on_each_pair's_order": {"agree": 1, "disagree": 0}, "mean_difference": 0.025, "mean_absolute_difference_as_percent_of_the_mean_size": 2.0, "mean_absolute_difference_in_changes_between_members_as_percent_of_their_mean_size": 4.0}, "rev-vdW-DF2 against r²SCAN+rVV10": {"on_each_member's_sign": {"agree": 2, "disagree": 0}, "on_each_pair's_order": {"agree": 1, "disagree": 0}, "mean_difference": 0.135, "mean_absolute_difference_as_percent_of_the_mean_size": 10.9, "mean_absolute_difference_in_changes_between_members_as_percent_of_their_mean_size": 44.0}, "RPBE against r²SCAN+rVV10": {"on_each_member's_sign": {"agree": 2, "disagree": 0}, "on_each_pair's_order": {"agree": 0, "disagree": 0, "too_close_to_tell": 1}, "mean_difference": -0.09, "mean_absolute_difference_as_percent_of_the_mean_size": 9.7, "mean_absolute_difference_in_changes_between_members_as_percent_of_their_mean_size": 96.0}}}]}